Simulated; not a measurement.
{"step": "N2H4* → NH2NH* + H*", "covered_by": "(Cp)*, 3 in the cell, or 1.6 a nm²", "abbreviations": {"Cp": "cyclopentadienyl, C5H5"}, "face": "Ir(211)", "about": "Part of a network of reactions for the thermal atomic layer deposition of Ir on itself. The slab was cut from the crystal at rev-vdW-DF2's lattice (a = 3.859 Å), and is 8.5 Å thick, with its lowest 50% of atoms held. It has (111) terraces three atoms wide, between (100) steps. In rev-vdW-DF2's tests of this slab with Cl, CO and an adatom, a finer k-mesh than the energies' moved an energy of adsorption by up to 0.008 eV (0.4%), a wider cell (where the site was the same) by 0.009 eV (0.5%), and more held layers by 0.02 eV (1.2%), where the percentages are of those energies' mean size.", "method": "Plane-wave PAW DFT in our DFT code. rev-vdW-DF2 made the structures and vibrations, from starts that learned potentials proposed, and r²SCAN+rVV10, optB88-vdW and RPBE are single points on those structures. optB88-vdW is close kin to rev-vdW-DF2, so their agreement shows little. RPBE has no dispersion, so it binds large fragments too weakly, to the slab and to each other. A star marks what is adsorbed. Energies are electronic, with no zero-point energy unless they say so. PET-MAD ran with D3 dispersion. The slab is Ir120, with its lowest 60 atoms held, in a cell of 1.82 nm² by 25 Å, with a dipole correction. Its k-mesh is 2×2 shifted for structures and 2×2 shifted for energies, which are extrapolated from a Gaussian smearing of 0.2 eV. Each energy had a search for lower electronic states. rev-vdW-DF2's also tested for a magnet, and the other methods have spin only where it found one. In a bond or a structure the slab's atoms are marked (s) and the layer's (l), and z is from the slab's highest atom under the layer alone. Atoms count as bonded within 1.22 times the sum of their covalent radii plus 0.1 Å, and hollows of different stacking aren't told apart. Wavenumbers are with the slab held still, so by the reduced mass the stretch of a bond to one of its atoms is too low, by up to about half where that atom is much the lighter. The layer is held still too, so the stretch of a heavy atom's bond to one of its light atoms can be several times too low. The layer's copies are spectators, and whatever the equation names is added to them. Every structure has that same count, which stay whole on the slab but are arranged anew, and its energy is taken against the layer alone, as its own search arranged it, which needn't be the lowest way. What is added can squeeze the spectators into the rest of a small cell, which can cost more than on a wide face at this coverage. Only a metal atom that is added, bare or in a complex, may bond to spectators, and not if one of its ligands is their like. Any other bond to one counts as another species, and so as another step. Whether such a layer would form, or last at a process's temperature, isn't tested here. Each reactant and product is at its lowest found, in a cell of its own with the whole layer.", "the_layer_alone_in_rev-vdW-DF2": {"copies_by_their_bonds": {"C to 1 Ir (×5)": 3}}, "search": "The learned potential PET-MAD began 18 scans and 40 guesses with the bonds half made, tried tops in 64 further arrangements of the spectators, and refined the lowest. DFT tried 3 of its lowest paths, and a lower one may exist. Moves between sites, of the spectators too, are taken to be faster than the step.", "known_errors": ["Against 15 barriers of small molecules on Ru, Rh, Ir and NiAl, derived from measurements (three are those of functionals that match molecular beams, one of them RPBE), the mean absolute error was 0.41 eV (46% of the mean size) in rev-vdW-DF2, 0.50 (55%) in r²SCAN+rVV10, 0.35 (39%) in optB88-vdW and 0.16 (18%) in RPBE. On average rev-vdW-DF2 put the 7 from the gas 0.56 eV (77%) too low, the 5 splittings on the surface 0.29 eV (31%) too low and the 3 recombinations 0.28 eV (22%) too high. In rev-vdW-DF2, 29 differences between them of over 0.2 eV (0.87 on average) were 58% off, and 86% had the right sign. So rev-vdW-DF2 missed our pass mark (0.2 eV and 25%, with differences under 50% off and 85% right in sign). RPBE met it. Trends between faces are barely tested. No measured case had a halogen, a precursor or a large ligand, or was on Mo or a silicide.", "That check is of clean faces. Among spectators only two values were checked, water's binding among O on Ru and CO's barrier to burning among O on Rh (with 0.44 of a layer, against the measured 0.5), and the mean absolute error was 0.18 eV (20% of the mean size) in rev-vdW-DF2, 0.33 (37%) in r²SCAN+rVV10, 0.18 (21%) in optB88-vdW and 0.27 (30%) in RPBE. These are too few for a pass.", "A lower arrangement may exist. A fragment that is no step's reactant has seldom had such a start.", "Of 161 random states and tops on covered faces, a search twice as long from another seed found one lower by over 0.1 eV for 29 (18%), by 1.12 eV at most, and only a higher one for 25. It found one for 1 of the 2 that had none.", "In 14 random cases with no spin in the narrower cells, VASP's r²SCAN+rVV10 gave the saddles' heights over their two ends within 0.008 eV of this program's on average (1.0% of their mean size), and 0.04 eV at worst."], "outcome": "The top is a saddle that was converged on DFT's forces, with a negative curvature along its mode. DFT relaxations from its two sides gave the structures before and after it. Those could stop at 0.05 eV/Å, so either may be a shelf and no true minimum.", "top_above_the_reactants_eV": {"covered": {"rev-vdW-DF2": 0.59, "r²SCAN+rVV10": 0.64, "optB88-vdW": 0.59, "RPBE": 0.69, "range": "0.10 eV, 16% of their mean size (0.05 eV without RPBE)"}, "clean": {"rev-vdW-DF2": 0.66, "r²SCAN+rVV10": 0.7, "optB88-vdW": 0.7, "RPBE": 0.75}}, "top_above_the_free_molecule_eV": {"covered": {"rev-vdW-DF2": -1.05, "r²SCAN+rVV10": -1.23, "optB88-vdW": -0.98, "RPBE": -0.04, "range": "1.19 eV, 144% of their mean size (0.25 eV without RPBE)", "signs": "agree"}, "clean": {"rev-vdW-DF2": -1.42, "r²SCAN+rVV10": -1.64, "optB88-vdW": -1.31, "RPBE": -0.48}}, "top_above_the_products_eV": {"covered": {"rev-vdW-DF2": 1.29, "r²SCAN+rVV10": 1.43, "optB88-vdW": 1.28, "RPBE": 1.41, "range": "0.15 eV, 11% of their mean size (0.15 eV without RPBE)"}, "clean": {"rev-vdW-DF2": 1.19, "r²SCAN+rVV10": 1.33, "optB88-vdW": 1.18, "RPBE": 1.14}}, "reaction_energy_eV": {"covered": {"rev-vdW-DF2": -0.7, "r²SCAN+rVV10": -0.8, "optB88-vdW": -0.68, "RPBE": -0.73, "range": "0.12 eV, 16% of their mean size (0.12 eV without RPBE)", "signs": "agree"}, "clean": {"rev-vdW-DF2": -0.53, "r²SCAN+rVV10": -0.63, "optB88-vdW": -0.48, "RPBE": -0.38}}, "rise_of_the_top_from_the_clean_face_eV": {"rev-vdW-DF2": 0.38, "r²SCAN+rVV10": 0.41, "optB88-vdW": 0.33, "RPBE": 0.44, "range": "0.11 eV, 28% of their mean size (0.08 eV without RPBE)", "signs": "agree"}, "rates": {"about": "By transition-state theory, at kT/h over the highest in free energy of the top and the two sides, with no tunnelling, diffusion or count of equivalent paths. Where two fragments meet, a constant is per site, and is to be multiplied by both coverages. The adsorbate's atoms vibrate harmonically on a rigid slab, with imaginary modes and those under 50 cm⁻¹ raised to that, which understates the entropy of what is loosely bound. They leave out the layer's own vibrations and the entropy of its arrangements.", "°C": [200, 300, 400], "forward": {"rev-vdW-DF2_zero_point_change_to_the_top_eV": -0.22, "rev-vdW-DF2_prefactor_over_the_top_at_300_°C_per_s": "3.8e+12", "log10_rate_constant_per_s": {"rev-vdW-DF2": [8.6, 9.4, 9.9], "r²SCAN+rVV10": [8.1, 8.9, 9.5], "optB88-vdW": [8.6, 9.3, 9.9], "RPBE": [7.5, 8.5, 9.1], "range": [1.1, 0.9, 0.8], "range_without_RPBE": [0.5, 0.5, 0.4]}}, "backward": {"rev-vdW-DF2_zero_point_change_to_the_top_eV": -0.05, "rev-vdW-DF2_prefactor_over_the_top_at_300_°C_per_s": "4.6e+12", "log10_rate_constant_per_s": {"rev-vdW-DF2": [-0.5, 1.8, 3.5], "r²SCAN+rVV10": [-2.1, 0.5, 2.4], "optB88-vdW": [-0.4, 1.9, 3.6], "RPBE": [-1.9, 0.7, 2.5], "range": [1.7, 1.4, 1.2], "range_without_RPBE": [1.7, 1.4, 1.2]}}, "from_the_gas": {"about": "Of an ideal gas that is trapped at every collision, and then either leaves or takes this step, on 15 sites a nm². It assumes a free way to where the path begins, which may be a ready hole in the layer, so the real chance may be orders of magnitude lower.", "collisions_per_site_and_s_at_10_Pa": [14000.0, 13000.0, 12000.0], "log10_chance_per_collision_if_the_way_in_is_free": {"rev-vdW-DF2": [0.0, 0.0, 0.0], "r²SCAN+rVV10": [0.0, 0.0, 0.0], "optB88-vdW": [0.0, 0.0, 0.0], "RPBE": [-2.6, -2.9, -3.0], "range": [2.6, 2.9, 3.0], "range_without_RPBE": [0.0, 0.0, 0.0]}}}, "in_rev-vdW-DF2": {"apart": {"N2H4*": "N to 1 Ir (×2)", "H*": "H to 2 Ir", "NH2NH*": "N to 1 Ir (×2)"}, "along_the_path": {"before": {"eV_against_the_top_on_the_structures_mesh": -0.59, "parting_N4–H6_Å": 1.04, "bonded": "N to 1 Ir (×2)"}, "top": {"eV_against_the_top_on_the_structures_mesh": 0.0, "parting_N4–H6_Å": 1.49, "bonded": "N to 1 Ir (×2); H to 1 Ir"}, "after": {"eV_against_the_top_on_the_structures_mesh": -0.66, "parting_N4–H6_Å": 2.78, "bonded": "N to 1 Ir (×2); H to 2 Ir"}}, "at_the_top": {"bonds_to_the_slab_Å": {"N1–Ir(s)": [2.15], "N4–Ir(s)": [2.06], "H6–Ir(s)": [1.77]}, "own_bonds_Å": {"N1–H2": 1.03, "N1–H3": 1.03, "N1–N4": 1.44, "N4–H5": 1.03}, "bader_charge_e": 0.02, "bader_charges_e": {"N1": -0.66, "H2": 0.39, "H3": 0.39, "N4": -0.65, "H5": 0.37, "H6": 0.19}, "work_function_eV": {"the_layer_alone": 4.24, "with_it": 3.79}, "wavenumbers_cm-1": "1021i 123 210 279 394 438 529 585 836 895 1036 1054 1186 1281 1533 3231 3343 3360", "to_the_nearest_spectators_Å": ["N1–H(l) 3.64", "H6–H(l) 3.68", "H2–H(l) 3.82"], "structure_Å": "N1 0.00 0.00 1.60; H2 1.00 -0.26 1.60; H3 -0.46 -0.30 2.47; N4 -0.15 1.42 1.39; H5 -0.12 1.95 2.27; H6 0.78 1.84 0.30; Ir(s) -0.96 -0.91 -0.09; Ir(s) -1.55 1.76 -0.09; Ir(s) 0.74 2.18 -1.44; H(l) 0.56 -3.47 2.55; H(l) 3.66 2.79 2.38; H(l) 4.46 -1.80 2.09"}}, "notes": ["Some of the clean face's values are from a cell of another width."], "doubts": ["The barrier to getting through the layer from the gas has no estimate here, and may be what limits this step."], "run_times": ["a search for a fragment's layers with the learned potential PET-MAD (220 atoms): 7,544 s on 16 vCPUs (AMD EPYC).", "anneals by molecular dynamics, and relaxations with a learned potential, and not DFT (150 atoms): 92 s on one shared H100.", "relaxations with a learned potential, and not DFT (150 atoms): 2 s on one shared H100.", "rev-vdW-DF2 relaxation of a slab in our DFT code, 4 runs (150 atoms): 554 to 1,380 s each on 16 vCPUs (AMD EPYC).", "rev-vdW-DF2 single point on a slab in our DFT code, with a search for lower electronic states, 4 runs (150 to 156 atoms): 77 to 819 s each on 16 vCPUs (AMD EPYC, Intel Xeon).", "a search for a fragment's poses with the learned potential PET-MAD (126 atoms): 364 s on 16 vCPUs (AMD EPYC).", "a search for a step's saddles with the learned potential PET-MAD, 2 runs (126 to 156 atoms): 1,216 to 2,231 s each on 16 vCPUs (AMD EPYC, Intel Xeon).", "a search for a fragment's poses among spectators with the learned potential PET-MAD (156 atoms): 540 s on 16 vCPUs (AMD EPYC).", "rev-vdW-DF2 search for a saddle and its ends in our DFT code, with the learned potential PET-MAD choosing the steps (156 atoms): 2,389 s on 16 vCPUs (AMD EPYC).", "r²SCAN+rVV10 single point on a slab in our DFT code, with a search for lower electronic states, 2 runs (150 to 156 atoms): 258 to 275 s each on 16 vCPUs (AMD EPYC).", "optB88-vdW single point on a slab in our DFT code, with a search for lower electronic states, 2 runs (150 to 156 atoms): 185 to 316 s each on 16 vCPUs (Intel Xeon).", "RPBE single point on a slab in our DFT code, with a search for lower electronic states, 2 runs (150 to 156 atoms): 76 to 139 s each on 16 vCPUs (AMD EPYC, Intel Xeon).", "rev-vdW-DF2 force constants of an adsorbate by finite differences in our DFT code (156 atoms): 1,565 s on 16 vCPUs (AMD EPYC)."]}